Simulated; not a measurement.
{"formula": "RuTe2", "space_group": "Pnnm", "property": "point defect", "of": {"defect": "F on Te's site"}, "method": {"name": "HSE06 supercell at one k-point, with the atoms held where r²SCAN left them after a search in PBEsol, and corrected for its size", "program": "VASP 6.6.1, with our DFT code for the band gap and the permittivities, our DFT code for the step to the valence-band top, and pydefect 0.10.1 for the correction", "known_error": "Twenty donors' levels were 0.13 eV from measured ones on average, but the eight deeper than 0.1 eV were 0.3 off and the worst 1.2. Any check of this hybrid's levels against measurement, here or in the notes, used r²SCAN's step from the supercell's highest filled level to the valence-band top. None was repeated with the hybrid's own step, which is used here. That step is calculated in our DFT code, and is taken to be the same in VASP."}, "notes": ["Charges from +1 to −3 were calculated, in a supercell of 48 atoms whose images lie 10.7 Å apart. There, at one mean-value k-point, away from Γ, VASP relaxed 21 defect structures with PBEsol, and then, with r²SCAN, the best at each charge that the defect held. A relaxation stops, often at its first step in the second functional, once it is predicted to gain under 4 meV more in the first or 8 meV in the second, and that gain is counted. One that runs out of steps may have up to 50 meV left. The size correction (after Kumagai and Oba) uses a static permittivity of 19 to 28 by axis.", "Only the nearest neighbours are listed, so longer bonds may be left out."], "caution": "Some of these results are doubtful; see the notes after them.", "structure": {"cell": {"a": 5.334, "b": 6.441, "c": 4.039}, "sites": [["Ru", "2a", 0, 0, 0], ["Te", "4g", 0.2196, 0.3671, 0]], "relaxed_in": "r²SCAN", "starting_structure": "a measured one from the Crystallography Open Database"}, "values": {"host_band_gap_eV": 1.08, "stable_charges": null, "transition_levels": [{"charges": "0/-1", "above_valence_band_eV": 0.33, "below_conduction_band_eV": 0.75}, {"charges": "-1/-2", "above_valence_band_eV": null, "below_conduction_band_eV": null}]}, "ground_state": {"method": "r²SCAN", "program": "our DFT code", "energy_above_hull_meV_per_atom": 0, "magnetic_order": "none"}, "notes_on_the_results": {"notes": ["VASP then ran HSE06 on five of the defect's structures and on the perfect cell, with the atoms held. Those are the states that were stable in r²SCAN or might become so, and the hybrid hasn't tested any other charge. The valence-band top is the perfect cell's highest level, moved by HSE06's own step from its k-point to the true top, and the gap of 1.1 eV is HSE06's by our DFT code. These values leave out spin–orbit coupling, which narrows the ground state's gap by 0.06 eV. The step from the perfect cell's highest filled level to the valence-band top is 0.47 eV, by two HSE06 runs in our DFT code on r²SCAN's structures: the perfect supercell at its one k-point, and the crystal's own cell on a k-mesh. Having only one k-point shifts that level, usually downwards through the exact exchange, and counting the step from it cancels that error.", "A carrier is widely spread in the hybrid. In so small a cell its exchange with itself and the size correction then make its level too deep, so that isn't settled.", "As the Fermi level rises through the gap, the defect's charge seems to go from 0 to −1, then −2. (0/−1) lies 0.33 eV above the valence-band top and 0.75 eV below the conduction-band bottom. (−1/−2) isn't settled, and came out 0.89 eV above the valence-band top and 0.19 eV below the conduction-band bottom. No positive state was found to be stable in the gap (though the crossing (+1/0) lies only 0.04 eV inside the valence band).", "Counting from the valence-band top, the study from r²SCAN's energies, in the same gap, has (+1/0) at 0.14 eV; (0/−1) at 0.38 eV.", "At a charge of 0, with one unpaired electron and 85% of the atoms' spin on one Te and three Ru, it has 1 Ru at 2.15 Å, where Te had 3 Ru at 2.65 Å and 1 Te at 2.90 Å (of which 2 Ru are now 2.92 to 3.00 Å away and 1 Te is now 3.15 Å away), and lies 0.5 Å off the site. At a charge of −1, it has 1 Ru at 2.16 Å, where Te had 3 Ru at 2.65 Å and 1 Te at 2.90 Å (of which 2 Ru are now 2.88 to 2.91 Å away and 1 Te is now 3.16 Å away), and lies 0.6 Å off the site. At a charge of −2, with one unpaired electron and 71% of the atoms' spin on two Ru, it has 1 Ru at 2.14 Å, where Te had 3 Ru at 2.65 Å and 1 Te at 2.90 Å (of which 2 Ru are now 2.94 Å away and 1 Te is now 3.23 Å away), and lies 0.7 Å off the site.", "At a charge of −2 a carrier has a wide orbital, which in so small a cell gains up to 0.12 eV too much by exchange with itself, so it may be bound that much less.", "That near the conduction-band bottom, and at so high a charge, (−1/−2) may not lie in the gap at all, given the error of the correction for the cell's size.", "The remaining notes are on the crystal's structure and ground state.", "Without spin–orbit coupling, a narrow gap in r²SCAN of a compound of Sb, Te, Hg or Tl can be too wide as well as too narrow."]}, "run_times": {"this_property": ["Our DFT code, r²SCAN single point (6 atoms, 72 k-points): 5 s on 4 vCPUs (Intel Xeon 6975P-C).", "Our DFT code, HSE06 single point with band energies (6 atoms, 128 k-points, bands at 5 k-points): 91 s on 16 vCPUs (AMD EPYC).", "Our DFT code, r²SCAN single point with band energies (6 atoms, 180 k-points, bands at 4 k-points): 10 s on 4 vCPUs (Intel Xeon Platinum 8488C).", "Our DFT code, r²SCAN DFPT Γ-point phonons, permittivity and Born charges with their ground state (6 atoms, 160 k-points, further k-points of its own for the field's response): 82 s on 4 vCPUs (AMD EPYC 9R45).", "pydefect, finite-size charge corrections, 25 runs: 2 to 4 s each on 4 vCPUs, summing to 69 s.", "Our DFT code, HSE06 single point of the perfect supercell for the step to the valence-band top (48 atoms, 1 k-point): 35 s on 16 vCPUs (Intel Xeon).", "Our DFT code, HSE06 single point with band edges for the step to the valence-band top (6 atoms, 120 k-points): 10 s on 16 vCPUs (Intel Xeon).", "Its runs, timed or not, include those on the perfect crystal, and the semilocal search for the defect's structures."]}}